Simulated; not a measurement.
{"material": "TiPdGe on CdTe(110)", "family": "metallic compounds on III–V and II–VI semiconductors", "design": {"semiconductor": "CdTe", "face": "(110)", "contact": "TiPdGe"}, "name": "TiPdGe on CdTe(110)", "semiconductor": "CdTe", "semiconductor_face": "(110)", "contact": "TiPdGe", "contact_structure": "relaxed from COD 8102974", "contact_space_group": "P-62m", "spin": "none, so any magnetic order is left out", "terminating_element": null, "segregated_element": null, "method": "Periodic cells of alternating semiconductor and contact, each with two interfaces and its own orientation of the contact, which takes the strain. The learned potential PET-MAD chose each cell's endings and arrangement. Our DFT code then relaxed all but the semiconductor's middle in r²SCAN (PAW, 480 eV). A barrier joins r²SCAN's Fermi level to the bulk's HSE06 band edges through the electrostatic potential in that middle, with spin–orbit coupling in the valence edge. It and the interface energy are means of the cell's two interfaces. The interface energy is against the bulk semiconductor and the strained contact, whose strain energy is the learned potential's, at the chemical potentials given, and against the pure element for any added atoms. A relaxation has settled once its forces are under 0.12 eV/Å and the next step promises under 0.03 eV, or once they are under 0.35 eV/Å and two steps have gained under 0.03 eV.", "check_against_measurements": {"summary": "This method failed its comparison with measurements on such contacts. Against 47 published barriers of cleanly laid contacts on III–V crystals, nearly all pure metals and two on an antimony-covered face, it was 0.30 eV off (root mean square), and 0.19 eV too low on average. The difference between two contacts on one crystal was 0.22 eV off, which is worse than the 0.17 eV of predicting none, though the difference between two semiconductors under one metal did beat that. These compounds, the ordered alloys and interface energies are unchecked. So these values are this method's, and aren't known to be a real contact's.", "properties": {}}, "notes": ["every interface is clean and at 0 K; the search lets the outer 3 to 4 Å of each crystal mix, which for a reactive metal can take up most or all of the contact, as that may be only 11 Å thick", "the search is short and can miss the lowest arrangement, and the barriers have no image lowering or band bending", "the k-mesh is shifted to leave out the zone's centre, so states at a band's very edge aren't sampled; a negative barrier means that the Fermi level lies in the band, and its size is rough", "VASP supplied the band edges' small steps from the k-mesh to the true extrema, and the spin–orbit shift", "the comparison with measurements above has no II–VI crystal; in a separate one, electron barriers on ZnS, ZnTe and CdTe were nearly 0.4 eV too low"], "caution": "Some of these results are doubtful; see the notes after them.", "electron_barrier_eV": 0.13, "hole_barrier_eV": 1.11, "hse06_band_gap_eV": 1.24, "interface_energy_J_per_m2": 0.68, "values_are": "means over the cells", "cells_without_a_result": 0, "barrier_standard_error_eV": 0.08, "barrier_standard_error_is": "from the difference between a cell's two interfaces", "chemical_potentials_against_the_elements_eV": {"Cd": -0.57, "Te": -0.57, "Ti": -0.71, "Pd": -0.71, "Ge": -0.71}, "cells": [{"contact_face": "(10-11)", "contact_strains_percent": [2.1, -0.5], "area_angstrom2": 91.3, "formula": "Cd29Ge24Pd26Te34Ti28", "electron_barrier_eV": 0.03, "hole_barrier_eV": 1.21, "interface_energy_J_per_m2": 0.72, "rough_electron_barriers_at_the_semiconductors_upper_and_lower_faces_from_the_field_in_its_middle_eV": [-0.13, 0.19], "depth_of_the_deepest_atom_whose_bonding_differs_from_the_bulks_angstrom": 5.1, "k_mesh": [4, 2, 1], "largest_force_eV_per_angstrom": 0.086, "relaxation_settled": true, "thickest_mixed_layer_angstrom": 0.0, "contact_atoms": 78, "contact_atoms_over_3.6_angstrom_from_the_semiconductors": 56, "structure_from_the_learned_potential": {"lattice_angstrom": [[0.0, 6.561, 0.0], [-13.917, 0.0, 0.0], [-4.687, 3.578, 38.212]], "species": ["Ti", "Ti", "Pd", "Pd", "Ge", "Ge", "Ti", "Ti", "Ge", "Pd", "Pd", "Ge", "Ge", "Ge", "Ti", "Pd", "Pd", "Ti", "Ti", "Ti", "Cd", "Te", "Te", "Te", "Te", "Te", "Cd", "Cd", "Cd", "Te", "Te", "Te", "Te", "Cd", "Cd", "Cd", "Te", "Te", "Te", "Cd", "Cd", "Cd", "Te", "Te", "Te", "Cd", "Cd", "Cd", "Te", "Te", "Te", "Cd", "Cd", "Cd", "Te", "Te", "Te", "Cd", "Cd", "Cd", "Te", "Te", "Te", "Cd", "Cd", "Cd", "Te", "Te", "Te", "Cd", "Cd", "Cd", "Cd", "Te", "Cd", "Te", "Cd", "Te", "Te", "Te", "Te", "Cd", "Te", "Ti", "Ti", "Pd", "Ti", "Pd", "Ti", "Pd", "Ge", "Pd", "Ge", "Ge", "Ge", "Ti", "Ti", "Ge", "Ge", "Pd", "Pd", "Ti", "Ti", "Pd", "Pd", "Ti", "Ti", "Pd", "Pd", "Ge", "Ge", "Ge", "Ge", "Ti", "Ti", "Ge", "Ge", "Pd", "Pd", "Ti", "Ti", "Pd", "Pd", "Ti", "Ti", "Pd", "Pd", "Ge", "Ge", "Ge", "Ge", "Ti", "Ti", "Ge", "Ge", "Pd", "Pd", "Ti", "Ti", "Pd", "Pd"], "cartesian_positions_angstrom": [[-5.395, 5.887, -15.147], [-12.332, 2.636, -15.149], [-2.817, 0.395, -15.028], [-9.798, 3.724, -15.23], [-9.9, 1.276, -14.711], [-2.946, 4.505, -14.493], [-7.253, 1.641, -14.134], [-0.224, 5.069, -13.965], [-7.697, 4.22, -13.728], [-12.058, 0.512, -13.617], [-5.203, 3.641, -13.586], [-0.67, 1.125, -13.452], [-11.506, 4.642, -13.449], [-4.635, 1.228, -13.309], [-9.318, 6.015, -12.929], [-6.305, 6.025, -12.586], [-12.976, 2.871, -12.48], [-2.549, 2.798, -12.453], [-9.954, 2.832, -12.544], [-2.772, 6.147, -12.363], [-7.55, 1.655, -11.368], [-0.685, 4.626, -11.248], [-4.543, 4.396, -11.032], [-8.677, 4.602, -10.718], [-2.313, 1.558, -9.748], [-11.593, 1.847, -9.796], [-4.511, -0.063, -9.046], [-13.792, 0.115, -9.263], [-9.502, 0.131, -8.918], [-6.906, 1.38, -8.723], [-0.004, 4.913, -7.036], [-9.435, 4.832, -6.825], [-4.507, 4.792, -6.837], [-11.69, 3.113, -7.108], [-6.979, 3.467, -6.819], [-2.24, 3.102, -7.116], [-11.598, 1.64, -4.639], [-6.959, 1.64, -4.639], [-2.32, 1.64, -4.639], [-9.278, 0.0, -4.639], [-4.639, 0.0, -4.639], [0.0, 0.0, -4.639], [-9.278, 4.92, -2.32], [-4.639, 4.92, -2.32], [0.0, 4.92, -2.32], [-6.959, 3.28, -2.32], [-2.32, 3.28, -2.32], [-11.598, 3.28, -2.32], [-6.959, 1.64, 0.0], [-2.32, 1.64, 0.0], [-11.598, 1.64, 0.0], [-4.639, 0.0, 0.0], [0.0, 0.0, 0.0], [-9.278, 0.0, 0.0], [-4.639, 4.92, 2.32], [0.0, 4.92, 2.32], [-9.278, 4.92, 2.32], [-2.32, 3.28, 2.32], [-11.598, 3.28, 2.32], [-6.959, 3.28, 2.32], [-2.32, 1.64, 4.639], [-11.598, 1.64, 4.639], [-6.959, 1.64, 4.639], [0.0, 0.0, 4.639], [-9.278, 0.0, 4.639], [-4.639, 0.0, 4.639], [0.008, 5.045, 7.112], [-9.311, 4.791, 6.835], [-4.605, 5.104, 7.154], [-11.678, 3.237, 6.994], [-6.853, 3.379, 6.836], [-2.326, 3.701, 6.488], [-9.223, -0.072, 9.043], [-11.629, 1.529, 9.286], [-4.604, 0.215, 9.613], [-6.962, 1.61, 8.98], [-0.072, 6.575, 9.59], [-2.29, 1.427, 10.791], [-9.832, 4.925, 11.419], [-0.158, 4.653, 11.798], [-7.307, 7.978, 12.16], [-11.106, 2.023, 12.027], [-4.057, 4.848, 12.059], [-1.928, 6.405, 13.188], [-8.824, 3.252, 13.468], [-12.316, 6.401, 13.376], [-2.175, 3.075, 13.268], [-5.533, 3.156, 13.526], [-9.167, 6.394, 13.655], [0.484, 3.969, 14.389], [-0.099, 1.535, 14.172], [-6.461, 7.311, 14.622], [-7.098, 4.901, 14.419], [-3.946, 1.38, 14.414], [-10.943, 4.635, 14.561], [-4.429, 5.333, 14.863], [-11.383, 1.965, 14.9], [-1.763, 4.777, 15.354], [-8.728, 1.554, 15.591], [-8.829, 3.999, 16.145], [-1.88, 7.231, 15.926], [-13.238, 6.187, 15.981], [-6.308, 2.921, 16.145], [-10.324, 6.432, 16.522], [-3.385, 3.149, 16.34], [-0.395, 2.83, 16.662], [-7.368, 6.142, 16.877], [-11.759, 3.971, 16.881], [-4.78, 7.27, 16.904], [-11.967, 1.532, 17.434], [-4.965, 4.814, 17.459], [-9.732, 4.736, 18.388], [-2.735, 1.487, 18.212], [-9.287, 2.049, 18.124], [-2.324, 5.293, 17.964], [0.334, 4.783, 18.398], [-6.585, 1.538, 18.528], [-0.284, 7.218, 18.346], [-7.155, 3.98, 18.543], [-11.533, 6.386, 19.392], [-4.487, 3.059, 19.432], [-8.15, 6.444, 19.612], [-1.248, 3.171, 19.495], [-11.777, 3.088, 19.639], [-4.891, 6.33, 19.698], [-9.087, 3.931, 20.722], [-2.243, 7.269, 20.595], [-9.727, 1.508, 20.672], [-2.796, 4.83, 20.612], [-6.642, 4.785, 20.918], [0.321, 1.44, 20.693], [-7.061, 2.017, 21.14], [-0.099, 5.331, 20.965], [-11.328, 4.804, 21.584], [-4.429, 1.539, 21.667], [-11.557, 7.241, 22.146], [-4.602, 4.008, 22.24], [-8.977, 6.113, 22.398], [-2.064, 2.869, 22.287], [-5.981, 6.44, 22.825], [-13.003, 3.155, 22.493]]}, "structure_relaxed_in_r2scan": {"lattice_angstrom": [[0.0, 6.561, 0.0], [-13.917, 0.0, 0.0], [-4.912, 3.579, 38.142]], "species": ["Ti", "Ti", "Pd", "Pd", "Ge", "Ge", "Ti", "Ti", "Ge", "Pd", "Pd", "Ge", "Ge", "Ge", "Ti", "Pd", "Pd", "Ti", "Ti", "Ti", "Cd", "Te", "Te", "Te", "Te", "Te", "Cd", "Cd", "Cd", "Te", "Te", "Te", "Te", "Cd", "Cd", "Cd", "Te", "Te", "Te", "Cd", "Cd", "Cd", "Te", "Te", "Te", "Cd", "Cd", "Cd", "Te", "Te", "Te", "Cd", "Cd", "Cd", "Te", "Te", "Te", "Cd", "Cd", "Cd", "Te", "Te", "Te", "Cd", "Cd", "Cd", "Te", "Te", "Te", "Cd", "Cd", "Cd", "Cd", "Te", "Cd", "Te", "Cd", "Te", "Te", "Te", "Te", "Cd", "Te", "Ti", "Ti", "Pd", "Ti", "Pd", "Ti", "Pd", "Ge", "Pd", "Ge", "Ge", "Ge", "Ti", "Ti", "Ge", "Ge", "Pd", "Pd", "Ti", "Ti", "Pd", "Pd", "Ti", "Ti", "Pd", "Pd", "Ge", "Ge", "Ge", "Ge", "Ti", "Ti", "Ge", "Ge", "Pd", "Pd", "Ti", "Ti", "Pd", "Pd", "Ti", "Ti", "Pd", "Pd", "Ge", "Ge", "Ge", "Ge", "Ti", "Ti", "Ge", "Ge", "Pd", "Pd", "Ti", "Ti", "Pd", "Pd"], "cartesian_positions_angstrom": [[-5.328, 5.868, -15.142], [-12.273, 2.598, -15.166], [-2.781, 0.408, -15.017], [-9.795, 3.724, -15.243], [-9.885, 1.271, -14.656], [-2.903, 4.49, -14.515], [-7.284, 1.647, -14.083], [-0.234, 5.078, -13.943], [-7.712, 4.21, -13.754], [-12.058, 0.458, -13.606], [-5.194, 3.639, -13.612], [-0.688, 1.072, -13.462], [-11.542, 4.598, -13.429], [-4.63, 1.223, -13.305], [-9.378, 5.956, -12.916], [-6.321, 6.032, -12.626], [-13.071, 2.845, -12.542], [-2.557, 2.762, -12.49], [-9.803, 2.925, -12.59], [-2.811, 6.098, -12.389], [-7.567, 1.612, -11.31], [-0.706, 4.627, -11.251], [-4.587, 4.358, -11.057], [-8.603, 4.664, -10.697], [-2.322, 1.556, -9.722], [-11.605, 1.846, -9.739], [-4.528, -0.082, -9.12], [-13.797, 0.098, -9.284], [-9.567, 0.104, -8.912], [-6.933, 1.312, -8.657], [-0.017, 4.916, -7.012], [-9.442, 4.812, -6.791], [-4.514, 4.813, -6.845], [-11.71, 3.109, -7.129], [-6.973, 3.472, -6.868], [-2.256, 3.109, -7.144], [-11.598, 1.64, -4.639], [-6.959, 1.64, -4.639], [-2.32, 1.64, -4.639], [-9.278, 0.0, -4.639], [-4.639, 0.0, -4.639], [0.0, 0.0, -4.639], [-9.278, 4.92, -2.32], [-4.639, 4.92, -2.32], [0.0, 4.92, -2.32], [-6.959, 3.28, -2.32], [-2.32, 3.28, -2.32], [-11.598, 3.28, -2.32], [-6.959, 1.64, 0.0], [-2.32, 1.64, 0.0], [-11.598, 1.64, 0.0], [-4.639, 0.0, 0.0], [0.0, 0.0, 0.0], [-9.278, 0.0, 0.0], [-4.639, 4.92, 2.32], [0.0, 4.92, 2.32], [-9.278, 4.92, 2.32], [-2.32, 3.28, 2.32], [-11.598, 3.28, 2.32], [-6.959, 3.28, 2.32], [-2.32, 1.64, 4.639], [-11.598, 1.64, 4.639], [-6.959, 1.64, 4.639], [0.0, 0.0, 4.639], [-9.278, 0.0, 4.639], [-4.639, 0.0, 4.639], [0.023, 5.053, 7.122], [-9.29, 4.776, 6.808], [-4.584, 5.128, 7.155], [-11.671, 3.237, 7.016], [-6.816, 3.388, 6.85], [-2.319, 3.706, 6.507], [-9.144, -0.098, 9.032], [-11.544, 1.504, 9.271], [-4.576, 0.225, 9.753], [-6.906, 1.59, 8.971], [0.007, 6.57, 9.683], [-2.212, 1.427, 10.865], [-9.607, 4.878, 11.378], [0.019, 4.642, 11.848], [-7.186, 7.996, 12.192], [-10.981, 1.969, 12.026], [-3.949, 4.861, 12.119], [-1.752, 6.371, 13.206], [-8.759, 3.258, 13.481], [-12.266, 6.43, 13.476], [-2.1, 3.078, 13.35], [-5.391, 3.122, 13.576], [-9.07, 6.335, 13.651], [0.554, 3.97, 14.447], [-0.047, 1.549, 14.213], [-6.394, 7.299, 14.64], [-6.989, 4.871, 14.432], [-3.846, 1.324, 14.381], [-10.848, 4.616, 14.558], [-4.353, 5.372, 14.875], [-11.283, 1.996, 14.894], [-1.721, 4.79, 15.384], [-8.675, 1.551, 15.568], [-8.788, 4.01, 16.131], [-1.845, 7.251, 15.94], [-13.219, 6.168, 16.005], [-6.286, 2.889, 16.17], [-10.314, 6.448, 16.47], [-3.42, 3.152, 16.237], [-0.379, 2.846, 16.676], [-7.342, 6.14, 16.86], [-11.737, 3.985, 16.885], [-4.753, 7.276, 16.932], [-11.961, 1.539, 17.414], [-4.975, 4.812, 17.448], [-9.741, 4.734, 18.334], [-2.716, 1.524, 18.164], [-9.309, 2.034, 18.087], [-2.35, 5.298, 17.962], [0.317, 4.782, 18.401], [-6.617, 1.533, 18.514], [-0.289, 7.223, 18.339], [-7.204, 3.978, 18.516], [-11.539, 6.343, 19.34], [-4.497, 3.008, 19.357], [-8.214, 6.464, 19.584], [-1.29, 3.196, 19.503], [-11.9, 3.042, 19.654], [-5.023, 6.275, 19.717], [-9.219, 3.934, 20.682], [-2.356, 7.269, 20.54], [-9.836, 1.501, 20.619], [-2.902, 4.822, 20.566], [-6.788, 4.777, 20.889], [0.206, 1.428, 20.689], [-7.163, 2.026, 21.081], [-0.211, 5.326, 20.95], [-11.472, 4.799, 21.566], [-4.552, 1.536, 21.621], [-11.701, 7.245, 22.099], [-4.758, 4.003, 22.152], [-9.144, 6.111, 22.341], [-2.22, 2.865, 22.25], [-6.105, 6.442, 22.808], [-13.169, 3.167, 22.485]]}}, {"contact_face": "(10-11)", "contact_strains_percent": [2.1, -0.5], "area_angstrom2": 91.3, "formula": "Cd31Ge24Pd26Te36Ti28", "electron_barrier_eV": 0.2, "hole_barrier_eV": 1.04, "interface_energy_J_per_m2": 0.73, "rough_electron_barriers_at_the_semiconductors_upper_and_lower_faces_from_the_field_in_its_middle_eV": [0.08, 0.33], "k_mesh": [4, 2, 1], "largest_force_eV_per_angstrom": 0.06, "relaxation_settled": true, "thickest_mixed_layer_angstrom": 0.0, "contact_atoms": 78, "contact_atoms_over_3.6_angstrom_from_the_semiconductors": 57, "structure_from_the_learned_potential": {"lattice_angstrom": [[0.0, 6.561, 0.0], [-13.917, 0.0, 0.0], [0.115, 2.898, 39.479]], "species": ["Ti", "Ti", "Pd", "Pd", "Ge", "Ge", "Ti", "Ti", "Ge", "Ge", "Pd", "Pd", "Ge", "Ge", "Ti", "Pd", "Pd", "Ti", "Ti", "Ti", "Te", "Cd", "Te", "Te", "Te", "Te", "Cd", "Cd", "Cd", "Te", "Te", "Cd", "Te", "Te", "Cd", "Cd", "Te", "Te", "Te", "Cd", "Cd", "Cd", "Te", "Te", "Te", "Cd", "Cd", "Cd", "Te", "Te", "Te", "Cd", "Cd", "Cd", "Te", "Te", "Te", "Cd", "Cd", "Cd", "Te", "Te", "Te", "Cd", "Cd", "Cd", "Te", "Te", "Te", "Cd", "Cd", "Cd", "Te", "Te", "Te", "Cd", "Cd", "Cd", "Cd", "Cd", "Te", "Te", "Cd", "Te", "Te", "Te", "Te", "Ti", "Ti", "Ti", "Pd", "Pd", "Ti", "Ge", "Ge", "Pd", "Pd", "Ge", "Ti", "Ge", "Ti", "Ge", "Ge", "Pd", "Pd", "Ti", "Ti", "Pd", "Pd", "Ti", "Ti", "Pd", "Pd", "Ge", "Ge", "Ti", "Ti", "Ge", "Ge", "Ge", "Ge", "Pd", "Pd", "Ti", "Ti", "Pd", "Pd", "Ti", "Ti", "Pd", "Pd", "Ge", "Ge", "Ti", "Ti", "Ge", "Ge", "Ge", "Ge", "Pd", "Pd", "Ti", "Ti", "Pd", "Pd"], "cartesian_positions_angstrom": [[-6.818, 6.445, -17.844], [-13.749, 3.154, -17.822], [-9.375, 5.382, -17.745], [-2.366, 2.066, -17.853], [-2.263, 4.519, -17.299], [-9.22, 1.263, -17.192], [-4.937, 4.104, -16.722], [-11.909, 0.743, -16.605], [-4.475, 1.465, -16.333], [-11.45, 4.665, -16.175], [-0.043, 5.322, -16.258], [-6.971, 2.111, -16.238], [-0.628, 1.191, -16.097], [-7.587, 4.514, -16.046], [-2.682, 6.283, -15.392], [-5.945, 6.252, -15.293], [-13.036, 2.934, -15.164], [-9.643, 2.948, -15.156], [-2.358, 2.869, -15.177], [-9.356, 6.194, -14.996], [-11.446, 1.181, -13.87], [-4.566, 4.37, -13.895], [-7.59, 1.34, -13.704], [-0.947, 4.622, -13.543], [-3.52, 1.23, -13.257], [-9.662, 4.509, -12.732], [-2.426, 3.226, -11.403], [-7.426, 3.273, -11.455], [-12.173, 4.765, -11.27], [-4.937, 4.641, -11.158], [-11.621, 1.934, -9.538], [-13.561, 6.328, -9.488], [-2.066, 1.493, -9.248], [-7.035, 1.622, -9.195], [-4.571, 0.158, -9.204], [-9.504, 0.394, -8.699], [-0.005, 4.964, -6.984], [-9.35, 4.847, -6.92], [-4.578, 4.929, -6.966], [-11.73, 3.189, -7.008], [-6.909, 3.349, -6.919], [-2.25, 3.248, -6.966], [-11.598, 1.64, -4.639], [-6.959, 1.64, -4.639], [-2.32, 1.64, -4.639], [-9.278, 0.0, -4.639], [-4.639, 0.0, -4.639], [0.0, 0.0, -4.639], [-9.278, 4.92, -2.32], [-4.639, 4.92, -2.32], [0.0, 4.92, -2.32], [-6.959, 3.28, -2.32], [-2.32, 3.28, -2.32], [-11.598, 3.28, -2.32], [-6.959, 1.64, 0.0], [-2.32, 1.64, 0.0], [-11.598, 1.64, 0.0], [-4.639, 0.0, 0.0], [0.0, 0.0, 0.0], [-9.278, 0.0, 0.0], [-4.639, 4.92, 2.32], [0.0, 4.92, 2.32], [-9.278, 4.92, 2.32], [-2.32, 3.28, 2.32], [-11.598, 3.28, 2.32], [-6.959, 3.28, 2.32], [-2.32, 1.64, 4.639], [-11.598, 1.64, 4.639], [-6.959, 1.64, 4.639], [0.0, 0.0, 4.639], [-9.278, 0.0, 4.639], [-4.639, 0.0, 4.639], [-0.049, 4.827, 6.831], [-9.192, 4.718, 6.73], [-4.642, 5.053, 7.149], [-11.579, 3.271, 6.95], [-6.815, 3.125, 7.114], [-2.446, 3.321, 6.923], [-0.133, 0.288, 8.693], [-9.607, -0.013, 8.757], [-11.715, 1.689, 9.279], [-7.215, 1.298, 9.454], [-4.5, 6.704, 9.68], [-2.091, 1.998, 9.764], [-9.595, 4.353, 10.66], [-5.862, 4.114, 10.825], [-13.501, 5.255, 10.995], [-1.885, 6.383, 11.765], [-7.952, 2.559, 11.926], [-7.638, 5.848, 12.147], [-11.29, 2.342, 11.94], [-4.548, 5.88, 12.289], [-0.744, 2.934, 12.205], [-9.657, 0.795, 12.923], [-2.817, 4.183, 12.941], [-10.334, 4.955, 13.155], [-3.4, 1.709, 13.139], [-5.922, 1.154, 13.064], [-12.374, 0.385, 13.399], [-12.613, 3.868, 13.37], [-5.43, 3.636, 13.566], [-1.083, 0.908, 13.98], [-8.073, 4.154, 14.116], [-0.959, 5.001, 14.532], [-7.934, 1.708, 14.661], [-10.442, 2.702, 14.697], [-3.465, 6.135, 14.751], [-6.362, 5.836, 14.88], [-13.516, 2.463, 15.248], [-2.482, 2.856, 15.358], [-9.388, 6.094, 15.414], [-5.061, 1.731, 15.568], [-11.978, 4.991, 15.508], [-4.827, 4.187, 16.082], [-11.775, 0.849, 16.044], [-7.475, 3.669, 16.659], [-0.542, 0.346, 16.631], [-7.088, 0.879, 16.889], [-0.114, 4.275, 16.894], [-3.198, 0.908, 17.084], [-10.172, 4.139, 17.087], [-2.6, 5.008, 17.059], [-9.583, 1.706, 17.098], [-5.283, 5.91, 18.027], [-12.245, 2.615, 18.039], [-8.603, 5.78, 18.171], [-1.61, 2.524, 18.163], [-4.942, 2.641, 18.301], [-11.875, 5.897, 18.292], [-7.613, 1.722, 19.258], [-0.61, 4.993, 19.266], [-7.024, 4.161, 19.248], [-13.949, 0.873, 19.236], [-9.684, 3.655, 19.703], [-2.72, 0.368, 19.641], [-10.098, 0.9, 19.473], [-3.161, 4.231, 19.394], [-5.398, 0.88, 20.234], [-12.318, 4.148, 20.281], [-5.214, 4.991, 20.797], [-12.131, 1.69, 20.838], [-7.771, 6.124, 20.959], [-0.769, 2.82, 20.933], [-10.747, 5.81, 21.376], [-3.761, 2.534, 21.22]]}, "structure_relaxed_in_r2scan": {"lattice_angstrom": [[0.0, 6.561, 0.0], [-13.917, 0.0, 0.0], [0.333, 2.917, 39.418]], "species": ["Ti", "Ti", "Pd", "Pd", "Ge", "Ge", "Ti", "Ti", "Ge", "Ge", "Pd", "Pd", "Ge", "Ge", "Ti", "Pd", "Pd", "Ti", "Ti", "Ti", "Te", "Cd", "Te", "Te", "Te", "Te", "Cd", "Cd", "Cd", "Te", "Te", "Cd", "Te", "Te", "Cd", "Cd", "Te", "Te", "Te", "Cd", "Cd", "Cd", "Te", "Te", "Te", "Cd", "Cd", "Cd", "Te", "Te", "Te", "Cd", "Cd", "Cd", "Te", "Te", "Te", "Cd", "Cd", "Cd", "Te", "Te", "Te", "Cd", "Cd", "Cd", "Te", "Te", "Te", "Cd", "Cd", "Cd", "Te", "Te", "Te", "Cd", "Cd", "Cd", "Cd", "Cd", "Te", "Te", "Cd", "Te", "Te", "Te", "Te", "Ti", "Ti", "Ti", "Pd", "Pd", "Ti", "Ge", "Ge", "Pd", "Pd", "Ge", "Ti", "Ge", "Ti", "Ge", "Ge", "Pd", "Pd", "Ti", "Ti", "Pd", "Pd", "Ti", "Ti", "Pd", "Pd", "Ge", "Ge", "Ti", "Ti", "Ge", "Ge", "Ge", "Ge", "Pd", "Pd", "Ti", "Ti", "Pd", "Pd", "Ti", "Ti", "Pd", "Pd", "Ge", "Ge", "Ti", "Ti", "Ge", "Ge", "Ge", "Ge", "Pd", "Pd", "Ti", "Ti", "Pd", "Pd"], "cartesian_positions_angstrom": [[-6.947, 6.462, -17.892], [-13.823, 3.161, -17.813], [-9.457, 5.34, -17.757], [-2.43, 2.046, -17.819], [-2.318, 4.509, -17.262], [-9.294, 1.234, -17.205], [-4.931, 4.032, -16.698], [-11.921, 0.714, -16.577], [-4.468, 1.515, -16.272], [-11.457, 4.683, -16.172], [-0.087, 5.337, -16.232], [-7.012, 2.09, -16.257], [-0.622, 1.215, -16.089], [-7.635, 4.495, -16.096], [-2.684, 6.33, -15.395], [-5.912, 6.188, -15.456], [-13.024, 2.953, -15.145], [-9.652, 2.952, -15.211], [-2.39, 2.841, -15.153], [-9.3, 6.197, -15.011], [-11.424, 1.158, -13.898], [-4.51, 4.45, -13.843], [-7.466, 1.256, -13.739], [-0.894, 4.609, -13.57], [-3.442, 1.219, -13.183], [-9.655, 4.48, -12.791], [-2.315, 3.2, -11.421], [-7.374, 3.256, -11.558], [-12.234, 4.701, -11.329], [-4.874, 4.57, -11.088], [-11.607, 1.933, -9.512], [-13.516, 6.306, -9.511], [-2.033, 1.488, -9.214], [-7.031, 1.613, -9.238], [-4.548, 0.174, -9.252], [-9.488, 0.394, -8.693], [0.003, 4.97, -6.965], [-9.322, 4.845, -6.91], [-4.578, 4.946, -6.967], [-11.723, 3.21, -7.009], [-6.888, 3.327, -6.959], [-2.255, 3.26, -6.977], [-11.598, 1.64, -4.639], [-6.959, 1.64, -4.639], [-2.32, 1.64, -4.639], [-9.278, 0.0, -4.639], [-4.639, 0.0, -4.639], [0.0, 0.0, -4.639], [-9.278, 4.92, -2.32], [-4.639, 4.92, -2.32], [0.0, 4.92, -2.32], [-6.959, 3.28, -2.32], [-2.32, 3.28, -2.32], [-11.598, 3.28, -2.32], [-6.959, 1.64, 0.0], [-2.32, 1.64, 0.0], [-11.598, 1.64, 0.0], [-4.639, 0.0, 0.0], [0.0, 0.0, 0.0], [-9.278, 0.0, 0.0], [-4.639, 4.92, 2.32], [0.0, 4.92, 2.32], [-9.278, 4.92, 2.32], [-2.32, 3.28, 2.32], [-11.598, 3.28, 2.32], [-6.959, 3.28, 2.32], [-2.32, 1.64, 4.639], [-11.598, 1.64, 4.639], [-6.959, 1.64, 4.639], [0.0, 0.0, 4.639], [-9.278, 0.0, 4.639], [-4.639, 0.0, 4.639], [-0.049, 4.814, 6.818], [-9.2, 4.753, 6.75], [-4.65, 5.062, 7.144], [-11.566, 3.265, 6.98], [-6.835, 3.157, 7.121], [-2.458, 3.324, 6.946], [-0.176, 0.279, 8.686], [-9.567, -0.027, 8.859], [-11.729, 1.647, 9.272], [-7.165, 1.333, 9.423], [-4.421, 6.755, 9.731], [-2.052, 2.055, 9.768], [-9.662, 4.286, 10.671], [-5.909, 4.15, 10.848], [-13.601, 5.277, 11.061], [-1.991, 6.391, 11.859], [-7.981, 2.53, 11.962], [-7.751, 5.818, 12.171], [-11.445, 2.276, 11.949], [-4.588, 5.889, 12.289], [-0.834, 2.919, 12.294], [-9.732, 0.808, 12.91], [-2.91, 4.178, 12.986], [-10.4, 4.961, 13.167], [-3.48, 1.728, 13.162], [-5.991, 1.127, 13.093], [-12.508, 0.344, 13.384], [-12.667, 3.841, 13.386], [-5.539, 3.618, 13.566], [-1.157, 0.918, 14.041], [-8.13, 4.15, 14.139], [-1.021, 5.0, 14.559], [-8.001, 1.688, 14.662], [-10.484, 2.716, 14.686], [-3.527, 6.13, 14.775], [-6.386, 5.826, 14.876], [-13.566, 2.484, 15.286], [-2.534, 2.851, 15.386], [-9.453, 6.093, 15.393], [-5.1, 1.719, 15.605], [-12.021, 4.986, 15.502], [-4.852, 4.177, 16.083], [-11.812, 0.856, 16.029], [-7.477, 3.666, 16.649], [-0.552, 0.339, 16.646], [-7.138, 0.863, 16.853], [-0.122, 4.313, 16.888], [-3.202, 0.905, 17.101], [-10.174, 4.143, 17.072], [-2.62, 5.001, 17.087], [-9.587, 1.71, 17.07], [-5.315, 5.969, 17.969], [-12.241, 2.641, 18.005], [-8.59, 5.754, 18.161], [-1.539, 2.507, 18.12], [-4.827, 2.687, 18.327], [-11.81, 5.918, 18.288], [-7.554, 1.72, 19.217], [-0.538, 5.003, 19.255], [-6.942, 4.171, 19.202], [-13.872, 0.884, 19.216], [-9.608, 3.652, 19.652], [-2.643, 0.394, 19.638], [-10.032, 0.907, 19.443], [-3.04, 4.187, 19.434], [-5.316, 0.884, 20.204], [-12.225, 4.148, 20.261], [-5.073, 4.993, 20.748], [-12.014, 1.688, 20.805], [-7.64, 6.11, 20.904], [-0.648, 2.82, 20.922], [-10.636, 5.798, 21.362], [-3.729, 2.525, 21.351]]}}, {"contact_face": "(10-10)", "contact_strains_percent": [-0.5, -6.3], "area_angstrom2": 91.3, "formula": "Cd34Ge27Pd28Te38Ti28", "electron_barrier_eV": 0.16, "hole_barrier_eV": 1.08, "interface_energy_J_per_m2": 0.62, "rough_electron_barriers_at_the_semiconductors_upper_and_lower_faces_from_the_field_in_its_middle_eV": [0.11, 0.22], "k_mesh": [4, 2, 1], "largest_force_eV_per_angstrom": 0.098, "relaxation_settled": true, "thickest_mixed_layer_angstrom": 0.0, "contact_atoms": 83, "contact_atoms_over_3.6_angstrom_from_the_semiconductors": 56, "structure_from_the_learned_potential": {"lattice_angstrom": [[0.0, 6.561, 0.0], [-13.917, 0.0, 0.0], [4.836, -3.193, 41.389]], "species": ["Ti", "Ti", "Ti", "Ti", "Ge", "Ge", "Ge", "Ge", "Pd", "Pd", "Pd", "Pd", "Pd", "Pd", "Pd", "Pd", "Ti", "Ti", "Ti", "Ti", "Ge", "Ge", "Ge", "Cd", "Cd", "Te", "Te", "Te", "Te", "Te", "Te", "Cd", "Cd", "Cd", "Te", "Te", "Te", "Te", "Cd", "Cd", "Cd", "Te", "Te", "Te", "Cd", "Cd", "Cd", "Te", "Te", "Te", "Cd", "Cd", "Cd", "Te", "Te", "Te", "Cd", "Cd", "Cd", "Te", "Te", "Te", "Cd", "Cd", "Cd", "Te", "Te", "Te", "Cd", "Cd", "Cd", "Te", "Te", "Te", "Cd", "Cd", "Cd", "Cd", "Cd", "Te", "Te", "Te", "Cd", "Te", "Cd", "Te", "Cd", "Cd", "Te", "Cd", "Te", "Cd", "Te", "Te", "Te", "Ge", "Ge", "Ti", "Ti", "Ge", "Ge", "Ti", "Ti", "Pd", "Pd", "Pd", "Pd", "Pd", "Pd", "Pd", "Pd", "Ge", "Ge", "Ge", "Ge", "Ti", "Ti", "Ti", "Ti", "Ti", "Ti", "Ti", "Ti", "Ge", "Ge", "Ge", "Ge", "Pd", "Pd", "Pd", "Pd", "Pd", "Pd", "Pd", "Pd", "Ti", "Ti", "Ti", "Ti", "Ge", "Ge", "Ge", "Ge", "Pd", "Pd", "Pd", "Pd", "Ge", "Ge", "Ge", "Ge", "Ti", "Ti", "Ti", "Ti"], "cartesian_positions_angstrom": [[-10.162, 0.519, -15.88], [-3.237, 0.539, -15.841], [-13.667, 0.451, -15.784], [-6.676, 0.418, -15.688], [-8.463, 4.977, -15.452], [-4.921, 4.978, -15.439], [-1.485, 5.012, -15.431], [-11.91, 5.014, -15.435], [-11.973, 2.564, -15.07], [-1.499, 2.569, -15.005], [-8.092, 2.571, -14.868], [-5.235, 2.561, -14.859], [-11.776, 0.184, -13.635], [-8.595, 0.066, -13.6], [-4.715, 0.088, -13.577], [-1.702, 0.148, -13.591], [-6.687, 4.631, -13.533], [-13.649, 4.441, -13.488], [-10.209, 4.446, -13.476], [-3.194, 4.443, -13.483], [-10.065, 1.978, -13.447], [-13.742, 1.778, -13.316], [-3.269, 1.989, -13.169], [-6.678, 1.74, -12.48], [-11.894, 2.388, -11.472], [-1.448, 4.987, -11.479], [-8.453, 4.912, -11.459], [-11.954, 5.224, -11.446], [-4.954, 4.9, -11.454], [-6.906, 1.762, -9.524], [-2.396, 1.836, -9.5], [-9.104, 0.072, -9.136], [-4.597, 0.153, -9.124], [-0.318, 0.078, -9.022], [-11.635, 1.429, -8.942], [-0.076, 4.84, -6.906], [-9.212, 4.883, -6.936], [-4.622, 4.924, -6.952], [-11.586, 3.38, -6.884], [-6.892, 3.238, -7.015], [-2.383, 3.147, -7.028], [-11.598, 1.64, -4.639], [-6.959, 1.64, -4.639], [-2.32, 1.64, -4.639], [-9.278, 0.0, -4.639], [-4.639, 0.0, -4.639], [0.0, 0.0, -4.639], [-9.278, 4.92, -2.32], [-4.639, 4.92, -2.32], [0.0, 4.92, -2.32], [-6.959, 3.28, -2.32], [-2.32, 3.28, -2.32], [-11.598, 3.28, -2.32], [-6.959, 1.64, 0.0], [-2.32, 1.64, 0.0], [-11.598, 1.64, 0.0], [-4.639, 0.0, 0.0], [0.0, 0.0, 0.0], [-9.278, 0.0, 0.0], [-4.639, 4.92, 2.32], [0.0, 4.92, 2.32], [-9.278, 4.92, 2.32], [-2.32, 3.28, 2.32], [-11.598, 3.28, 2.32], [-6.959, 3.28, 2.32], [-2.32, 1.64, 4.639], [-11.598, 1.64, 4.639], [-6.959, 1.64, 4.639], [0.0, 0.0, 4.639], [-9.278, 0.0, 4.639], [-4.639, 0.0, 4.639], [-0.037, 4.924, 6.98], [-9.282, 4.889, 6.922], [-4.625, 4.92, 6.969], [-11.637, 3.298, 6.936], [-6.925, 3.293, 6.922], [-2.337, 3.246, 6.966], [-9.251, 0.13, 9.088], [-0.053, 0.04, 9.264], [-6.888, 1.636, 9.24], [-2.398, 1.611, 9.315], [-11.629, 1.63, 9.276], [-4.652, 6.408, 9.362], [-9.23, 4.86, 11.284], [-6.774, 3.383, 11.434], [-0.08, 4.775, 11.474], [-2.626, 3.335, 11.526], [-11.575, 3.288, 11.556], [-4.697, 5.167, 11.874], [-8.947, 6.086, 13.676], [-7.04, 1.885, 14.004], [-0.365, 5.67, 14.052], [-10.67, 1.937, 14.059], [-3.544, 1.813, 14.064], [-0.168, 1.982, 14.096], [-5.323, 5.323, 15.524], [-12.268, 5.286, 15.934], [-5.324, 1.248, 16.03], [-8.788, 1.297, 16.083], [-2.023, 5.194, 16.077], [-8.697, 5.209, 16.114], [-1.885, 1.23, 16.122], [-12.328, 1.255, 16.119], [-3.856, 3.49, 16.211], [-6.816, 3.501, 16.215], [-10.581, 3.516, 16.24], [-0.093, 3.548, 16.252], [-6.81, 5.927, 17.63], [-3.877, 5.929, 17.635], [-10.537, 5.948, 17.65], [-0.155, 5.932, 17.691], [-7.072, 1.798, 18.046], [-3.607, 1.805, 18.063], [-10.551, 1.817, 18.046], [-0.141, 1.821, 18.056], [-8.781, 3.832, 18.42], [-1.895, 3.846, 18.436], [-12.302, 3.851, 18.466], [-5.341, 3.786, 18.54], [-12.304, 0.514, 19.594], [-8.804, 0.503, 19.588], [-5.339, 0.54, 19.665], [-1.881, 0.503, 19.603], [-0.133, 5.128, 20.071], [-10.554, 5.129, 20.045], [-7.084, 5.136, 20.063], [-3.593, 5.14, 20.066], [-0.138, 2.689, 20.372], [-10.559, 2.689, 20.367], [-7.096, 2.686, 20.393], [-3.595, 2.694, 20.399], [-0.109, 0.115, 22.026], [-10.581, 0.125, 21.998], [-7.081, 0.138, 22.008], [-3.602, 0.113, 22.042], [-12.307, 4.521, 22.018], [-8.832, 4.509, 22.01], [-5.327, 4.524, 22.022], [-1.856, 4.511, 22.037], [-12.313, 1.9, 22.011], [-8.843, 1.891, 22.019], [-5.332, 1.901, 22.054], [-1.852, 1.882, 22.013], [-0.122, 2.725, 23.656], [-10.6, 2.702, 23.653], [-7.089, 2.691, 23.647], [-3.576, 2.725, 23.652], [-0.156, 5.154, 24.027], [-10.544, 5.142, 23.968], [-7.103, 5.13, 23.941], [-3.553, 5.15, 24.034], [-12.321, 0.473, 24.453], [-8.827, 0.535, 24.392], [-5.319, 0.463, 24.461], [-1.849, 0.559, 24.404]]}, "structure_relaxed_in_r2scan": {"lattice_angstrom": [[0.0, 6.561, 0.0], [-13.917, 0.0, 0.0], [4.835, -3.204, 41.401]], "species": ["Ti", "Ti", "Ti", "Ti", "Ge", "Ge", "Ge", "Ge", "Pd", "Pd", "Pd", "Pd", "Pd", "Pd", "Pd", "Pd", "Ti", "Ti", "Ti", "Ti", "Ge", "Ge", "Ge", "Cd", "Cd", "Te", "Te", "Te", "Te", "Te", "Te", "Cd", "Cd", "Cd", "Te", "Te", "Te", "Te", "Cd", "Cd", "Cd", "Te", "Te", "Te", "Cd", "Cd", "Cd", "Te", "Te", "Te", "Cd", "Cd", "Cd", "Te", "Te", "Te", "Cd", "Cd", "Cd", "Te", "Te", "Te", "Cd", "Cd", "Cd", "Te", "Te", "Te", "Cd", "Cd", "Cd", "Te", "Te", "Te", "Cd", "Cd", "Cd", "Cd", "Cd", "Te", "Te", "Te", "Cd", "Te", "Cd", "Te", "Cd", "Cd", "Te", "Cd", "Te", "Cd", "Te", "Te", "Te", "Ge", "Ge", "Ti", "Ti", "Ge", "Ge", "Ti", "Ti", "Pd", "Pd", "Pd", "Pd", "Pd", "Pd", "Pd", "Pd", "Ge", "Ge", "Ge", "Ge", "Ti", "Ti", "Ti", "Ti", "Ti", "Ti", "Ti", "Ti", "Ge", "Ge", "Ge", "Ge", "Pd", "Pd", "Pd", "Pd", "Pd", "Pd", "Pd", "Pd", "Ti", "Ti", "Ti", "Ti", "Ge", "Ge", "Ge", "Ge", "Pd", "Pd", "Pd", "Pd", "Ge", "Ge", "Ge", "Ge", "Ti", "Ti", "Ti", "Ti"], "cartesian_positions_angstrom": [[-10.171, 0.511, -15.873], [-3.238, 0.532, -15.833], [-13.675, 0.458, -15.791], [-6.667, 0.447, -15.712], [-8.452, 4.99, -15.462], [-4.922, 4.99, -15.445], [-1.493, 5.006, -15.434], [-11.924, 5.007, -15.444], [-11.976, 2.566, -15.057], [-1.441, 2.564, -15.016], [-8.087, 2.582, -14.872], [-5.223, 2.564, -14.87], [-11.807, 0.181, -13.644], [-8.544, 0.069, -13.602], [-4.752, 0.091, -13.558], [-1.68, 0.149, -13.585], [-6.683, 4.639, -13.543], [-13.66, 4.481, -13.482], [-10.201, 4.471, -13.497], [-3.21, 4.465, -13.486], [-10.041, 1.971, -13.452], [-13.75, 1.8, -13.296], [-3.281, 2.007, -13.236], [-6.666, 1.714, -12.492], [-11.86, 2.367, -11.503], [-1.446, 4.983, -11.475], [-8.456, 4.916, -11.47], [-11.926, 5.202, -11.461], [-4.957, 4.877, -11.452], [-6.913, 1.785, -9.472], [-2.41, 1.835, -9.491], [-9.085, 0.066, -9.146], [-4.622, 0.152, -9.14], [-0.327, 0.081, -9.036], [-11.633, 1.402, -8.949], [-0.079, 4.842, -6.904], [-9.223, 4.886, -6.928], [-4.626, 4.928, -6.944], [-11.594, 3.37, -6.923], [-6.9, 3.25, -7.005], [-2.392, 3.154, -7.038], [-11.598, 1.64, -4.639], [-6.959, 1.64, -4.639], [-2.32, 1.64, -4.639], [-9.278, 0.0, -4.639], [-4.639, 0.0, -4.639], [0.0, 0.0, -4.639], [-9.278, 4.92, -2.32], [-4.639, 4.92, -2.32], [0.0, 4.92, -2.32], [-6.959, 3.28, -2.32], [-2.32, 3.28, -2.32], [-11.598, 3.28, -2.32], [-6.959, 1.64, 0.0], [-2.32, 1.64, 0.0], [-11.598, 1.64, 0.0], [-4.639, 0.0, 0.0], [0.0, 0.0, 0.0], [-9.278, 0.0, 0.0], [-4.639, 4.92, 2.32], [0.0, 4.92, 2.32], [-9.278, 4.92, 2.32], [-2.32, 3.28, 2.32], [-11.598, 3.28, 2.32], [-6.959, 3.28, 2.32], [-2.32, 1.64, 4.639], [-11.598, 1.64, 4.639], [-6.959, 1.64, 4.639], [0.0, 0.0, 4.639], [-9.278, 0.0, 4.639], [-4.639, 0.0, 4.639], [-0.037, 4.934, 6.973], [-9.285, 4.894, 6.915], [-4.626, 4.914, 6.951], [-11.642, 3.299, 6.95], [-6.935, 3.291, 6.941], [-2.331, 3.244, 6.985], [-9.255, 0.116, 9.113], [-0.057, 0.028, 9.3], [-6.894, 1.632, 9.237], [-2.397, 1.615, 9.321], [-11.632, 1.622, 9.262], [-4.652, 6.409, 9.355], [-9.236, 4.839, 11.277], [-6.778, 3.371, 11.459], [-0.091, 4.763, 11.479], [-2.639, 3.327, 11.569], [-11.589, 3.271, 11.564], [-4.705, 5.172, 11.854], [-8.965, 6.13, 13.643], [-7.037, 1.865, 13.99], [-0.192, 5.659, 14.103], [-10.674, 1.956, 14.045], [-3.542, 1.793, 14.055], [-0.168, 1.968, 14.093], [-5.332, 5.331, 15.553], [-12.242, 5.257, 15.995], [-5.333, 1.239, 16.027], [-8.788, 1.311, 16.095], [-2.047, 5.242, 16.02], [-8.675, 5.241, 16.071], [-1.888, 1.253, 16.129], [-12.332, 1.277, 16.116], [-3.817, 3.496, 16.196], [-6.856, 3.508, 16.206], [-10.478, 3.512, 16.253], [-0.176, 3.555, 16.248], [-6.823, 5.915, 17.645], [-3.87, 5.908, 17.645], [-10.491, 5.932, 17.67], [-0.187, 5.921, 17.692], [-7.06, 1.795, 18.048], [-3.622, 1.801, 18.057], [-10.561, 1.801, 18.043], [-0.139, 1.811, 18.046], [-8.786, 3.821, 18.465], [-1.897, 3.85, 18.448], [-12.309, 3.84, 18.42], [-5.343, 3.794, 18.493], [-12.308, 0.52, 19.591], [-8.787, 0.503, 19.602], [-5.335, 0.536, 19.685], [-1.902, 0.502, 19.601], [-0.126, 5.14, 20.059], [-10.568, 5.14, 20.046], [-7.072, 5.132, 20.068], [-3.608, 5.133, 20.069], [-0.143, 2.703, 20.358], [-10.557, 2.698, 20.36], [-7.065, 2.68, 20.408], [-3.616, 2.688, 20.41], [-0.108, 0.112, 22.032], [-10.584, 0.128, 22.006], [-7.081, 0.141, 22.013], [-3.598, 0.116, 22.045], [-12.31, 4.522, 22.012], [-8.834, 4.527, 22.01], [-5.33, 4.535, 22.04], [-1.856, 4.528, 22.021], [-12.318, 1.898, 21.999], [-8.843, 1.898, 22.01], [-5.326, 1.902, 22.099], [-1.848, 1.878, 21.99], [-0.127, 2.713, 23.643], [-10.608, 2.697, 23.65], [-7.108, 2.71, 23.656], [-3.535, 2.732, 23.648], [-0.148, 5.147, 24.031], [-10.557, 5.141, 23.977], [-7.105, 5.148, 23.964], [-3.56, 5.154, 24.047], [-12.328, 0.47, 24.458], [-8.838, 0.53, 24.388], [-5.311, 0.472, 24.472], [-1.843, 0.546, 24.409]]}}, {"contact_face": "(10-10)", "contact_strains_percent": [-0.5, -6.3], "area_angstrom2": 91.3, "formula": "Cd37Ge27Pd28Te41Ti28", "electron_barrier_eV": 0.14, "hole_barrier_eV": 1.1, "interface_energy_J_per_m2": 0.65, "rough_electron_barriers_at_the_semiconductors_upper_and_lower_faces_from_the_field_in_its_middle_eV": [0.36, -0.09], "k_mesh": [4, 2, 1], "largest_force_eV_per_angstrom": 0.114, "relaxation_settled": true, "thickest_mixed_layer_angstrom": 0.0, "contact_atoms": 83, "contact_atoms_over_3.6_angstrom_from_the_semiconductors": 60, "structure_from_the_learned_potential": {"lattice_angstrom": [[0.0, 6.561, 0.0], [-13.917, 0.0, 0.0], [5.043, -0.081, 43.834]], "species": ["Ti", "Ti", "Ti", "Ti", "Ge", "Ge", "Ge", "Ge", "Pd", "Pd", "Pd", "Pd", "Pd", "Pd", "Pd", "Ti", "Ti", "Ti", "Pd", "Ti", "Ge", "Ge", "Ge", "Cd", "Te", "Te", "Te", "Te", "Cd", "Cd", "Te", "Cd", "Cd", "Cd", "Te", "Te", "Cd", "Te", "Te", "Te", "Cd", "Cd", "Te", "Te", "Te", "Cd", "Cd", "Cd", "Te", "Te", "Te", "Cd", "Cd", "Cd", "Te", "Te", "Te", "Cd", "Cd", "Cd", "Te", "Te", "Te", "Cd", "Cd", "Cd", "Te", "Te", "Te", "Cd", "Cd", "Cd", "Te", "Te", "Te", "Cd", "Cd", "Cd", "Te", "Te", "Te", "Cd", "Cd", "Cd", "Te", "Cd", "Te", "Te", "Cd", "Cd", "Te", "Cd", "Cd", "Cd", "Te", "Te", "Cd", "Te", "Te", "Te", "Te", "Ge", "Ge", "Ge", "Ge", "Ti", "Ti", "Ti", "Ti", "Pd", "Pd", "Pd", "Pd", "Pd", "Pd", "Pd", "Pd", "Ge", "Ge", "Ge", "Ge", "Ti", "Ti", "Ti", "Ti", "Ti", "Ti", "Ti", "Ti", "Ge", "Ge", "Ge", "Ge", "Pd", "Pd", "Pd", "Pd", "Pd", "Pd", "Pd", "Pd", "Ti", "Ti", "Ti", "Ti", "Ge", "Ge", "Ge", "Ge", "Pd", "Pd", "Pd", "Pd", "Ge", "Ge", "Ge", "Ge", "Ti", "Ti", "Ti", "Ti"], "cartesian_positions_angstrom": [[-12.175, 6.4, -18.578], [-5.246, 6.419, -18.54], [-1.745, 6.496, -18.383], [-8.715, 6.468, -18.236], [-10.464, 1.916, -18.102], [-13.911, 1.907, -18.113], [-6.958, 1.889, -18.016], [-3.503, 1.889, -18.056], [-3.248, 4.335, -17.663], [-14.158, 4.344, -17.675], [-10.155, 4.325, -17.514], [-7.312, 4.324, -17.499], [-10.686, 0.248, -16.255], [-3.608, 0.197, -16.207], [-13.775, 0.225, -16.277], [-8.744, 2.316, -16.138], [-12.19, 2.459, -16.166], [-1.729, 2.455, -16.16], [-6.781, 0.228, -16.117], [-5.205, 2.431, -16.088], [-5.234, 4.866, -16.19], [-1.765, 5.101, -15.736], [-12.185, 4.901, -16.078], [-8.784, 5.175, -15.092], [-10.488, 1.926, -14.087], [-13.917, 2.007, -14.114], [-7.004, 2.095, -14.028], [-3.395, 2.09, -14.041], [-5.118, 6.222, -13.835], [0.201, 5.628, -13.818], [-9.231, 5.152, -12.001], [-11.304, 3.302, -11.533], [-2.453, 3.307, -11.511], [-7.107, 3.433, -11.382], [-4.733, 4.996, -11.419], [-13.862, 4.671, -11.294], [-9.251, 6.477, -9.435], [-11.522, 1.611, -9.307], [-7.021, 1.664, -9.241], [-2.325, 1.637, -9.251], [-13.888, 0.072, -9.2], [-4.677, 0.106, -9.11], [0.037, 4.913, -6.957], [-9.288, 4.959, -7.032], [-4.65, 4.896, -6.936], [-11.552, 3.261, -6.947], [-7.006, 3.306, -6.898], [-2.293, 3.308, -6.915], [-11.598, 1.64, -4.639], [-6.959, 1.64, -4.639], [-2.32, 1.64, -4.639], [-9.278, 0.0, -4.639], [-4.639, 0.0, -4.639], [0.0, 0.0, -4.639], [-9.278, 4.92, -2.32], [-4.639, 4.92, -2.32], [0.0, 4.92, -2.32], [-6.959, 3.28, -2.32], [-2.32, 3.28, -2.32], [-11.598, 3.28, -2.32], [-6.959, 1.64, 0.0], [-2.32, 1.64, 0.0], [-11.598, 1.64, 0.0], [-4.639, 0.0, 0.0], [0.0, 0.0, 0.0], [-9.278, 0.0, 0.0], [-4.639, 4.92, 2.32], [0.0, 4.92, 2.32], [-9.278, 4.92, 2.32], [-2.32, 3.28, 2.32], [-11.598, 3.28, 2.32], [-6.959, 3.28, 2.32], [-2.32, 1.64, 4.639], [-11.598, 1.64, 4.639], [-6.959, 1.64, 4.639], [0.0, 0.0, 4.639], [-9.278, 0.0, 4.639], [-4.639, 0.0, 4.639], [0.005, 4.9, 6.928], [-9.24, 4.946, 6.994], [-4.686, 4.936, 6.984], [-11.542, 3.314, 6.922], [-6.967, 3.231, 6.986], [-2.364, 3.33, 6.907], [-2.397, 1.606, 9.173], [-0.003, 0.129, 9.128], [-11.533, 1.607, 9.206], [-6.971, 1.626, 9.344], [-9.242, 6.444, 9.427], [-4.695, 6.466, 9.389], [-0.021, 4.88, 11.318], [-2.498, 3.448, 11.25], [-6.925, 3.528, 11.425], [-11.456, 3.434, 11.312], [-9.271, 5.032, 11.863], [-4.629, 5.098, 11.85], [-0.175, 6.211, 13.697], [-5.467, 1.836, 13.933], [-1.969, 2.011, 13.857], [1.615, 2.014, 13.87], [-8.843, 1.8, 13.965], [-3.726, 4.896, 15.357], [-10.564, 4.891, 15.393], [-7.155, 4.99, 15.823], [-0.18, 4.917, 15.974], [-3.713, 2.407, 15.897], [-7.154, 2.442, 15.972], [-0.178, 2.396, 15.921], [-10.58, 2.404, 15.933], [-5.239, 0.129, 16.042], [-2.154, 0.136, 15.967], [1.786, 0.142, 15.994], [-9.072, 0.13, 16.08], [-5.182, 4.31, 17.447], [-2.197, 4.303, 17.435], [-9.109, 4.31, 17.474], [1.819, 4.306, 17.46], [-5.43, 1.851, 17.882], [-1.92, 1.837, 17.82], [-8.862, 1.851, 17.915], [1.544, 1.841, 17.853], [-7.143, 6.318, 18.178], [-0.186, 6.352, 18.167], [-10.625, 6.476, 18.416], [-3.67, -0.086, 18.377], [-0.197, 3.211, 19.317], [-3.652, 3.113, 19.42], [-7.134, 3.216, 19.381], [-10.636, 3.117, 19.452], [1.523, 5.103, 19.872], [-1.916, 5.103, 19.848], [-5.401, 5.094, 19.868], [-8.874, 5.098, 19.886], [1.291, 0.997, 20.201], [-1.692, 0.993, 20.168], [-5.627, 0.975, 20.21], [-8.652, 0.979, 20.244], [1.495, 3.496, 21.793], [-1.921, 3.54, 21.815], [-5.366, 3.529, 21.825], [-8.892, 3.493, 21.798], [-0.216, 5.668, 21.878], [-3.646, 5.685, 21.798], [-7.12, 5.648, 21.874], [-10.644, 5.675, 21.8], [-0.247, 1.755, 22.073], [-3.639, 1.722, 21.633], [-7.099, 1.789, 22.056], [-10.655, 1.701, 21.674], [1.62, 0.922, 23.463], [-2.132, 0.911, 23.505], [-5.205, 0.904, 23.446], [-8.97, 0.917, 23.421], [1.571, 5.041, 23.773], [-1.978, 5.042, 23.85], [-5.338, 5.044, 23.835], [-8.927, 5.043, 23.758], [-0.22, 3.18, 24.358], [-3.652, 3.092, 24.197], [-7.118, 3.202, 24.306], [-10.639, 3.066, 24.125]]}, "structure_relaxed_in_r2scan": {"lattice_angstrom": [[0.0, 6.561, 0.0], [-13.917, 0.0, 0.0], [5.025, 0.015, 43.899]], "species": ["Ti", "Ti", "Ti", "Ti", "Ge", "Ge", "Ge", "Ge", "Pd", "Pd", "Pd", "Pd", "Pd", "Pd", "Pd", "Ti", "Ti", "Ti", "Pd", "Ti", "Ge", "Ge", "Ge", "Cd", "Te", "Te", "Te", "Te", "Cd", "Cd", "Te", "Cd", "Cd", "Cd", "Te", "Te", "Cd", "Te", "Te", "Te", "Cd", "Cd", "Te", "Te", "Te", "Cd", "Cd", "Cd", "Te", "Te", "Te", "Cd", "Cd", "Cd", "Te", "Te", "Te", "Cd", "Cd", "Cd", "Te", "Te", "Te", "Cd", "Cd", "Cd", "Te", "Te", "Te", "Cd", "Cd", "Cd", "Te", "Te", "Te", "Cd", "Cd", "Cd", "Te", "Te", "Te", "Cd", "Cd", "Cd", "Te", "Cd", "Te", "Te", "Cd", "Cd", "Te", "Cd", "Cd", "Cd", "Te", "Te", "Cd", "Te", "Te", "Te", "Te", "Ge", "Ge", "Ge", "Ge", "Ti", "Ti", "Ti", "Ti", "Pd", "Pd", "Pd", "Pd", "Pd", "Pd", "Pd", "Pd", "Ge", "Ge", "Ge", "Ge", "Ti", "Ti", "Ti", "Ti", "Ti", "Ti", "Ti", "Ti", "Ge", "Ge", "Ge", "Ge", "Pd", "Pd", "Pd", "Pd", "Pd", "Pd", "Pd", "Pd", "Ti", "Ti", "Ti", "Ti", "Ge", "Ge", "Ge", "Ge", "Pd", "Pd", "Pd", "Pd", "Ge", "Ge", "Ge", "Ge", "Ti", "Ti", "Ti", "Ti"], "cartesian_positions_angstrom": [[-12.166, 6.319, -18.572], [-5.24, 6.328, -18.52], [-1.736, 6.347, -18.386], [-8.706, 6.375, -18.246], [-10.463, 1.836, -18.115], [-13.915, 1.828, -18.139], [-6.94, 1.807, -18.03], [-3.482, 1.808, -18.071], [-3.376, 4.246, -17.702], [-13.985, 4.263, -17.722], [-10.188, 4.262, -17.543], [-7.298, 4.243, -17.498], [-10.658, 0.182, -16.259], [-3.565, 0.104, -16.262], [-13.758, 0.144, -16.328], [-8.732, 2.228, -16.167], [-12.207, 2.382, -16.175], [-1.703, 2.354, -16.182], [-6.813, 0.15, -16.116], [-5.183, 2.333, -16.083], [-5.261, 4.789, -16.119], [-1.741, 4.947, -15.865], [-12.144, 4.833, -15.974], [-8.806, 5.076, -15.145], [-10.479, 1.91, -14.114], [-13.904, 1.954, -14.093], [-7.0, 2.011, -14.039], [-3.352, 2.049, -14.038], [-5.014, 6.204, -13.863], [0.033, 5.552, -13.857], [-9.238, 5.146, -11.942], [-11.314, 3.285, -11.594], [-2.437, 3.28, -11.57], [-7.108, 3.407, -11.437], [-4.734, 4.97, -11.417], [-13.862, 4.662, -11.285], [-9.268, 6.466, -9.408], [-11.528, 1.624, -9.313], [-7.031, 1.659, -9.246], [-2.341, 1.645, -9.253], [-13.9, 0.084, -9.259], [-4.687, 0.098, -9.142], [0.024, 4.94, -6.962], [-9.296, 4.946, -7.002], [-4.654, 4.902, -6.931], [-11.585, 3.266, -6.965], [-7.002, 3.3, -6.921], [-2.294, 3.31, -6.935], [-11.598, 1.64, -4.639], [-6.959, 1.64, -4.639], [-2.32, 1.64, -4.639], [-9.278, 0.0, -4.639], [-4.639, 0.0, -4.639], [0.0, 0.0, -4.639], [-9.278, 4.92, -2.32], [-4.639, 4.92, -2.32], [0.0, 4.92, -2.32], [-6.959, 3.28, -2.32], [-2.32, 3.28, -2.32], [-11.598, 3.28, -2.32], [-6.959, 1.64, 0.0], [-2.32, 1.64, 0.0], [-11.598, 1.64, 0.0], [-4.639, 0.0, 0.0], [0.0, 0.0, 0.0], [-9.278, 0.0, 0.0], [-4.639, 4.92, 2.32], [0.0, 4.92, 2.32], [-9.278, 4.92, 2.32], [-2.32, 3.28, 2.32], [-11.598, 3.28, 2.32], [-6.959, 3.28, 2.32], [-2.32, 1.64, 4.639], [-11.598, 1.64, 4.639], [-6.959, 1.64, 4.639], [0.0, 0.0, 4.639], [-9.278, 0.0, 4.639], [-4.639, 0.0, 4.639], [0.015, 4.91, 6.925], [-9.238, 4.952, 6.989], [-4.677, 4.94, 6.972], [-11.539, 3.313, 6.939], [-6.966, 3.238, 6.994], [-2.354, 3.335, 6.919], [-2.38, 1.641, 9.191], [0.005, 0.161, 9.121], [-11.516, 1.627, 9.227], [-6.956, 1.62, 9.335], [-9.239, 6.442, 9.446], [-4.66, 6.473, 9.386], [-0.012, 4.932, 11.317], [-2.459, 3.458, 11.32], [-6.884, 3.586, 11.361], [-11.478, 3.449, 11.362], [-9.248, 5.017, 11.863], [-4.601, 5.127, 11.841], [-0.142, 6.308, 13.685], [-5.445, 1.845, 13.963], [-1.999, 2.024, 13.9], [1.635, 2.071, 13.917], [-8.885, 1.792, 14.015], [-3.797, 4.906, 15.737], [-10.516, 4.897, 15.776], [-7.171, 4.879, 15.514], [-0.188, 4.828, 15.856], [-3.734, 2.367, 15.97], [-7.163, 2.395, 15.96], [-0.188, 2.338, 15.95], [-10.584, 2.366, 16.022], [-5.535, 0.112, 16.064], [-2.003, 0.106, 16.013], [1.628, 0.115, 16.041], [-8.804, 0.106, 16.116], [-5.603, 4.301, 17.501], [-2.041, 4.281, 17.503], [-8.703, 4.298, 17.527], [1.637, 4.285, 17.534], [-5.435, 1.839, 17.934], [-1.943, 1.826, 17.864], [-8.87, 1.84, 17.974], [1.543, 1.828, 17.902], [-7.148, 6.385, 18.305], [-0.199, 6.338, 18.201], [-10.614, 6.368, 18.339], [-3.7, -0.194, 18.288], [-0.209, 3.144, 19.434], [-3.69, 3.127, 19.431], [-7.139, 3.127, 19.545], [-10.62, 3.134, 19.465], [1.514, 5.071, 19.91], [-1.925, 5.072, 19.883], [-5.411, 5.06, 19.922], [-8.877, 5.059, 19.941], [1.302, 0.958, 20.241], [-1.712, 0.96, 20.204], [-5.555, 0.941, 20.274], [-8.736, 0.936, 20.308], [1.46, 3.479, 21.85], [-1.912, 3.516, 21.87], [-5.363, 3.497, 21.892], [-8.89, 3.466, 21.871], [-0.225, 5.661, 21.92], [-3.648, 5.657, 21.83], [-7.128, 5.635, 21.917], [-10.66, 5.64, 21.836], [-0.25, 1.698, 22.123], [-3.623, 1.726, 21.662], [-7.107, 1.722, 22.094], [-10.682, 1.72, 21.693], [1.686, 0.923, 23.512], [-2.179, 0.908, 23.546], [-5.164, 0.902, 23.485], [-9.049, 0.912, 23.462], [1.549, 5.039, 23.82], [-1.985, 5.038, 23.91], [-5.352, 5.044, 23.878], [-8.925, 5.039, 23.802], [-0.244, 3.16, 24.372], [-3.67, 3.093, 24.273], [-7.115, 3.171, 24.311], [-10.65, 3.101, 24.208]]}}], "notes_on_the_results": {"notes": ["in cells 1, 2, 3 and 4 the two interfaces together are rich in the semiconductor's anions, as the search could choose among a face's endings and add atoms; a real contact with fewer to draw on could have another barrier", "the chemical potentials given are in the middle of the range that the two crystals allow; the search could add or remove atoms at those, as if from a reservoir, and the interface energy includes what that gained; had the two crystals been their only source, with pure elements left over, the same cells would give about 1.1 J/m², or less if those elements reacted in turn", "at electron barriers under 0.12 eV the Fermi level is inside r²SCAN's own conduction band, whose electrons may hold the barrier up", "the calculated gap is 0.2 to 0.4 eV narrower than the measured one"]}, "run_times": ["structure search with the learned potential PET-MAD, 4 runs (141 to 161 atoms): 905 to 965 s each on 16 vCPUs (AMD EPYC).", "r²SCAN relaxation in our DFT code, 3 runs (141 to 155 atoms): 216 to 297 s each on 16 vCPUs (AMD EPYC).", "r²SCAN single point in our DFT code (141 atoms): 2,026 s on 16 vCPUs (AMD EPYC).", "r²SCAN single point in our DFT code, 3 runs (145 to 161 atoms): 114 to 154 s each on 60 vCPUs (AMD EPYC).", "r²SCAN relaxation in our DFT code (161 atoms): 236 s on 60 vCPUs (AMD EPYC)."]}